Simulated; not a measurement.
{"formula": "Cs7Ca4(N3)15", "space_group": "P-1", "property": "electric field gradients and quadrupole couplings", "method": {"name": "r²SCAN", "program": "dft", "known_error": "In our tests on 74 crystals, 83 quadrupole couplings of various elements lay typically 10% from the measured ones, and within 25% four times in five, though small ones can be far off."}, "notes": ["The gradients are for atoms at rest. Vzz is the tensor's principal value of largest size. A coupling is the size of eQVzz/h, for the isotope's tabulated quadrupole moment Q (Stone, IAEA, INDC(NDS)-0833, 2021). A site's number counts its element's sites in the structure's order.", "The remaining notes are on the crystal's structure and ground state.", "r²SCAN makes azides too stable beside N₂. So an azide can seem stable though the real one would release energy by giving off N₂.", "The gap in r²SCAN is typically 20 to 30% too narrow, by our tests."], "caution": "Some of these results are doubtful; see the notes after them.", "structure": {"cell": {"a": 9.247, "b": 10.878, "c": 11.678, "alpha": 93.18, "beta": 107.72, "gamma": 113.31}, "sites": [["Cs", "1a", 0, 0, 0], ["Cs", "2i", 0.0707, 0.4703, 0.8147], ["Cs", "2i", 0.2326, 0.3727, 0.4833], ["Cs", "2i", 0.3502, 0.9566, 0.7749], ["Ca", "2i", 0.2577, 0.9611, 0.3819], ["Ca", "2i", 0.4315, 0.5414, 0.1472], ["N", "1b", 0, 0, 0.5], ["N", "2i", 0.0107, 0.7562, 0.8113], ["N", "2i", 0.0452, 0.1021, 0.7513], ["N", "2i", 0.0651, 0.3048, 0.1303], ["N", "2i", 0.128, 0.7506, 0.4512], ["N", "2i", 0.144, 0.0517, 0.5149], ["N", "2i", 0.1398, 0.3661, 0.0704], ["N", "2i", 0.152, 0.6879, 0.5287], ["N", "2i", 0.1629, 0.1997, 0.755], ["N", "2i", 0.1714, 0.6257, 0.6057], ["N", "2i", 0.2179, 0.8433, 0.1773], ["N", "2i", 0.2548, 0.7685, 0.1296], ["N", "2i", 0.2804, 0.298, 0.758], ["N", "2i", 0.2902, 0.6933, 0.0807], ["N", "2i", 0.3713, 0.1642, 0.3064], ["N", "2i", 0.4055, 0.1441, 0.0235], ["N", "2i", 0.413, 0.2797, 0.302], ["N", "2i", 0.4095, 0.6528, 0.3502], ["N", "2i", 0.4562, 0.262, 0.0348], ["N", "2i", 0.45, 0.7677, 0.3876], ["N", "2i", 0.4537, 0.3958, 0.2995], ["N", "2i", 0.4896, 0.8835, 0.4256], ["N", "2i", 0.491, 0.6177, 0.9556]], "relaxed_in": "r²SCAN", "starting_structure": "a measured one from the Crystallography Open Database"}, "values": {"sites": {"Cs1": {"Vzz_1e21_V_per_m2": 6.91, "asymmetry": 0.75, "isotope": "133Cs", "quadrupole_coupling_size_MHz": 0.573, "highest_NQR_line_MHz": 0.116}, "Cs2": {"Vzz_1e21_V_per_m2": 4.97, "asymmetry": 0.67, "isotope": "133Cs", "quadrupole_coupling_size_MHz": 0.412, "highest_NQR_line_MHz": 0.084}, "Cs3": {"Vzz_1e21_V_per_m2": 4.01, "asymmetry": 0.79, "isotope": "133Cs", "quadrupole_coupling_size_MHz": 0.332, "highest_NQR_line_MHz": 0.066}, "Cs4": {"Vzz_1e21_V_per_m2": 3.25, "asymmetry": 0.92, "isotope": "133Cs", "quadrupole_coupling_size_MHz": 0.27, "highest_NQR_line_MHz": 0.053}, "Ca1": {"Vzz_1e21_V_per_m2": 1.09, "asymmetry": 0.84, "isotope": "43Ca", "quadrupole_coupling_size_MHz": 1.08, "highest_NQR_line_MHz": 0.214}, "Ca2": {"Vzz_1e21_V_per_m2": 1.7, "asymmetry": 0.8, "isotope": "43Ca", "quadrupole_coupling_size_MHz": 1.68, "highest_NQR_line_MHz": 0.335}, "N1": {"Vzz_1e21_V_per_m2": -1.51, "asymmetry": 0.24, "Vzz_axis": "towards a neighbouring N", "isotope": "14N", "quadrupole_coupling_size_MHz": 0.746, "highest_NQR_line_MHz": 0.605}, "N2": {"Vzz_1e21_V_per_m2": 3.41, "asymmetry": 0.1, "Vzz_axis": "towards a neighbouring N", "isotope": "14N", "quadrupole_coupling_size_MHz": 1.68, "highest_NQR_line_MHz": 1.31}, "N3": {"Vzz_1e21_V_per_m2": 3.79, "asymmetry": 0.18, "Vzz_axis": "towards a neighbouring N", "isotope": "14N", "quadrupole_coupling_size_MHz": 1.87, "highest_NQR_line_MHz": 1.49}, "N4": {"Vzz_1e21_V_per_m2": -1.26, "asymmetry": 0.25, "Vzz_axis": "towards a neighbouring N", "isotope": "14N", "quadrupole_coupling_size_MHz": 0.622, "highest_NQR_line_MHz": 0.506}, "N5": {"Vzz_1e21_V_per_m2": 5.08, "asymmetry": 0.09, "Vzz_axis": "towards a neighbouring N", "isotope": "14N", "quadrupole_coupling_size_MHz": 2.51, "highest_NQR_line_MHz": 1.94}, "N6": {"Vzz_1e21_V_per_m2": 4.13, "asymmetry": 0.08, "Vzz_axis": "towards a neighbouring N", "isotope": "14N", "quadrupole_coupling_size_MHz": 2.04, "highest_NQR_line_MHz": 1.57}, "N7": {"Vzz_1e21_V_per_m2": 4.87, "asymmetry": 0.21, "Vzz_axis": "towards a neighbouring N", "isotope": "14N", "quadrupole_coupling_size_MHz": 2.4, "highest_NQR_line_MHz": 1.93}, "N8": {"Vzz_1e21_V_per_m2": -1.23, "asymmetry": 0.1, "Vzz_axis": "towards a neighbouring N", "isotope": "14N", "quadrupole_coupling_size_MHz": 0.61, "highest_NQR_line_MHz": 0.473}, "N9": {"Vzz_1e21_V_per_m2": -1.26, "asymmetry": 0.56, "Vzz_axis": "towards a neighbouring N", "isotope": "14N", "quadrupole_coupling_size_MHz": 0.621, "highest_NQR_line_MHz": 0.553}, "N10": {"Vzz_1e21_V_per_m2": 3.23, "asymmetry": 0.1, "Vzz_axis": "towards a neighbouring N", "isotope": "14N", "quadrupole_coupling_size_MHz": 1.6, "highest_NQR_line_MHz": 1.24}, "N11": {"Vzz_1e21_V_per_m2": 4.16, "asymmetry": 0.01, "Vzz_axis": "towards a neighbouring N", "isotope": "14N", "quadrupole_coupling_size_MHz": 2.06, "highest_NQR_line_MHz": 1.55}, "N12": {"Vzz_1e21_V_per_m2": -1.23, "asymmetry": 0.23, "Vzz_axis": "towards a neighbouring N", "isotope": "14N", "quadrupole_coupling_size_MHz": 0.609, "highest_NQR_line_MHz": 0.492}, "N13": {"Vzz_1e21_V_per_m2": 4.7, "asymmetry": 0.24, "Vzz_axis": "towards a neighbouring N", "isotope": "14N", "quadrupole_coupling_size_MHz": 2.32, "highest_NQR_line_MHz": 1.88}, "N14": {"Vzz_1e21_V_per_m2": 4.23, "asymmetry": 0.13, "Vzz_axis": "towards a neighbouring N", "isotope": "14N", "quadrupole_coupling_size_MHz": 2.09, "highest_NQR_line_MHz": 1.63}, "N15": {"Vzz_1e21_V_per_m2": 4.14, "asymmetry": 0.07, "Vzz_axis": "towards a neighbouring N", "isotope": "14N", "quadrupole_coupling_size_MHz": 2.04, "highest_NQR_line_MHz": 1.57}, "N16": {"Vzz_1e21_V_per_m2": 2.74, "asymmetry": 0.38, "Vzz_axis": "towards a neighbouring N", "isotope": "14N", "quadrupole_coupling_size_MHz": 1.35, "highest_NQR_line_MHz": 1.14}, "N17": {"Vzz_1e21_V_per_m2": -1.24, "asymmetry": 0.22, "Vzz_axis": "towards a neighbouring N", "isotope": "14N", "quadrupole_coupling_size_MHz": 0.614, "highest_NQR_line_MHz": 0.494}, "N18": {"Vzz_1e21_V_per_m2": 3.4, "asymmetry": 0.37, "Vzz_axis": "towards a neighbouring N", "isotope": "14N", "quadrupole_coupling_size_MHz": 1.68, "highest_NQR_line_MHz": 1.41}, "N19": {"Vzz_1e21_V_per_m2": -1.39, "asymmetry": 0.16, "Vzz_axis": "towards a neighbouring N", "isotope": "14N", "quadrupole_coupling_size_MHz": 0.686, "highest_NQR_line_MHz": 0.541}, "N20": {"Vzz_1e21_V_per_m2": -1.37, "asymmetry": 0.17, "Vzz_axis": "towards a neighbouring N", "isotope": "14N", "quadrupole_coupling_size_MHz": 0.678, "highest_NQR_line_MHz": 0.537}, "N21": {"Vzz_1e21_V_per_m2": 4.37, "asymmetry": 0.16, "Vzz_axis": "towards a neighbouring N", "isotope": "14N", "quadrupole_coupling_size_MHz": 2.16, "highest_NQR_line_MHz": 1.71}, "N22": {"Vzz_1e21_V_per_m2": 5.09, "asymmetry": 0.18, "Vzz_axis": "towards a neighbouring N", "isotope": "14N", "quadrupole_coupling_size_MHz": 2.51, "highest_NQR_line_MHz": 2.0}, "N23": {"Vzz_1e21_V_per_m2": 5.64, "asymmetry": 0.1, "Vzz_axis": "towards a neighbouring N", "isotope": "14N", "quadrupole_coupling_size_MHz": 2.79, "highest_NQR_line_MHz": 2.16}}}, "ground_state": {"method": "r²SCAN", "program": "dft", "energy_above_hull_meV_per_atom": 39, "magnetic_order": "none"}, "notes_on_the_results": {"notes": ["By Löwdin's projections, N22's p orbital along the axis of Vzz holds 1.17 electrons, and the two across it 1.36 each on average; N23's p orbital along the axis of Vzz holds 1.16 electrons, and the two across it 1.38 each on average; N5's p orbital along the axis of Vzz holds 1.17 electrons, and the two across it 1.36 each on average. These counts move charge from anions to cations, so they compare only between sites with like neighbours, and to about 0.03 electron. In our tests such counts followed large changes of a gradient, but not always those of about 10%.", "Where the asymmetry is near 1, Vzz's sign and axis say little."]}, "run_times": {"this_property": ["r²SCAN single point with electric field gradients (56 atoms, 48 k-points): 49 s on 16 vCPUs (AMD EPYC).", "r²SCAN single point (56 atoms, 48 k-points): 83 s on 16 vCPUs (AMD EPYC).", "Together these used 35 vCPU-minutes."]}}